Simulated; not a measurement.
{"formula": "RbCuPdSe5", "space_group": "P2_1/m", "property": "effective masses", "method": {"name": "r²SCAN without spin–orbit coupling or phonons, as the bare bands' conductivity masses, averaged over each edge's carriers at 300 K", "program": "The DFT code and BoltzTraP2 26.3.1", "known_error": "In our tests against HSE06 with spin–orbit coupling, r²SCAN's mean masses were 8% off for the electrons of 12 semiconductors and 13% off for the holes of nine, which were mostly too light."}, "notes": ["A carrier's mass is the harmonic mean over directions.", "The distance to the next band is the least at one k-point, among the states within 0.1 eV of the edge.", "Coordinates of k are in the reciprocal axes of the conventional cell.", "The remaining notes are on the crystal's structure and ground state.", "r²SCAN puts Cu's and Ag's filled d levels too high, so such a compound's gap is typically 0.6 to 1.1 eV too narrow, and can close."], "caution": "Some of these results are doubtful; see the notes after them.", "values": {"electron_mass_mₑ": 1.5, "electron_masses_by_direction_mₑ": {"at 4° from a": 0.89, "along b": 1.4, "at 4° from the normal to the ab plane": 5.4}, "electron_density_of_states_mass_mₑ": 2.2, "effective_density_of_conduction_states_at_300_K_per_cm3": 7.9e+19, "conduction_bottom_at": "near k = (0.5, 0, −0.17)", "distance_to_the_next_conduction_band_eV": 0.24, "hole_mass_mₑ": 1.3, "hole_masses_by_direction_mₑ": {"at 20° from [10−1]": 1.1, "along [101]": 1.3, "along b": 1.4}, "hole_density_of_states_mass_mₑ": 2.7, "effective_density_of_valence_states_at_300_K_per_cm3": 1.1e+20, "valence_top_at": "near k = (0.5, 0.34, 0)", "distance_to_the_next_valence_band_eV": 0.0}, "structure": {"cell": {"a": 6.32, "b": 7.33, "c": 9.17, "beta": 102.49}, "sites": [["Rb", "2e", 0.2376, 0.25, 0.4496], ["Cu", "2e", 0.3942, 0.25, 0.8918], ["Pd", "2a", 0, 0, 0], ["Se", "2e", 0.5389, 0.25, 0.1538], ["Se", "2e", 0.7745, 0.25, 0.8645], ["Se", "2e", 0.788, 0.25, 0.6102], ["Se", "4f", 0.1937, 0.5094, 0.792]], "relaxed_in": "r²SCAN", "starting_structure": "a measured one from the Crystallography Open Database"}, "ground_state": {"method": "r²SCAN", "program": "dft", "energy_above_hull_meV_per_atom": 0, "magnetic_order": "none"}, "notes_on_the_results": {"notes": ["HSE06 puts the conduction bottom at zone-boundary point k = (0.5, 0, 0), so the electrons' masses may differ from these."]}, "run_times": {"this_property": ["r²SCAN single point with band energies, 6 runs (16 atoms, 24 k-points): from 8 s (bands at 30 k-points) to 44 s (bands at 320 k-points) on 16 vCPUs (AMD EPYC), summing to 2.7 min.", "r²SCAN single point with band energies (16 atoms, 24 k-points, bands at 2 k-points): 18 s on 4 vCPUs (AMD EPYC).", "BoltzTraP2, band interpolation and Boltzmann transport (16 atoms, 8 bands, 579 irreducible k-points): 23 s on 4 vCPUs (AMD EPYC).", "Together these used 45 vCPU-minutes."]}}